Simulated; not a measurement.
{"formula": "Na2HgSnI6", "space_group": "R3", "property": "relaxed structure and formation energy", "method": {"name": "r²SCAN+rVV10", "program": "our DFT code"}, "notes": ["A learned potential took the relaxation's first steps, and DFT finished it. No distortion of lower symmetry was looked for, except any that an order of spins or orbitals brings, so the crystal may be unstable against one.", "The values with spin–orbit coupling rest on a further run, with no atom moved. All the others leave it out. In our tests on six compounds, our DFT code and VASP differed by 0.01 eV per atom on average in the coupling's effect on the formation energy.", "The hull is built from a list of measured and predicted phases of these elements, in the same method. Most of those were relaxed by a learned potential and then loosely by DFT, which in a few left the potential's cell as it was.", "A label such as Na1 counts that element's sites, in the structure's order.", "Our list of phases has no other structure of this formula, so none was compared.", "The gap of a halide in r²SCAN+rVV10 is typically 25 to 35% too narrow, by our tests."], "values": {"formation_energy_eV_per_atom": -0.804, "energy_above_hull_meV_per_atom": 41, "cohesive_energy_eV_per_atom": 2.32, "band_gap_eV": 1.92, "gap_is_direct": false, "least_direct_gap_eV": 2.01, "density_g_per_cm3": 4.81, "volume_Å3_per_atom": 38.9, "magnetic_order": "none", "formation_energy_with_spin_orbit_eV_per_atom": -0.792, "band_gap_with_spin_orbit_eV": 1.86, "least_direct_gap_with_spin_orbit_eV": 1.94, "dimensions_of_bonding": 3, "is_polar": true, "nearest_neighbours_Å": {"Hg–I": 2.74, "Sn–I": 2.97, "Na–I": 3.1}, "neighbours": {"Na1": "6 I (3 at 3.10 and 3 at 3.28 Å) [NaI₆ octahedron, angles 85 to 98°]", "Na2": "6 I (3 at 3.10 and 3 at 3.23 Å) [NaI₆ octahedron, angles 83 to 94°]", "Hg": "3 I at 2.74 Å [HgI₃ trigonal plane]", "Sn": "6 I (3 at 2.97 and 3 at 3.53 Å)", "I1": "1 Sn at 2.97 Å and 2 Na at 3.10 Å", "I2": "1 Hg at 2.74 Å, 2 Na at 3.23 and 3.28 Å and 1 Sn at 3.53 Å"}, "lowest_mixture_of_other_formulas": [{"formula": "NaI", "space_group": "Fm-3m", "share_of_atoms": 0.4, "formation_energy_eV_per_atom": -1.472, "structure_is_from": "the Materials Project"}, {"formula": "HgI2", "space_group": "Cmc2_1", "share_of_atoms": 0.3, "formation_energy_eV_per_atom": -0.332, "structure_is_from": "the Materials Project"}, {"formula": "SnI2", "space_group": "P3m1", "share_of_atoms": 0.3, "formation_energy_eV_per_atom": -0.523, "structure_is_by_analogy": true}], "energy_above_that_mixture_meV_per_atom": 41}, "structure": {"cell": {"a": 7.83, "c": 21.977}, "sites": [["Na", "3a", 0, 0, 0], ["Na", "3a", 0, 0, 0.4824], ["Hg", "3a", 0, 0, 0.2411], ["Sn", "3a", 0, 0, 0.8022], ["I", "9b", 0.0029, 0.6573, 0.0693], ["I", "9b", 0.0103, 0.3219, 0.5768]], "relaxed_in": "r²SCAN+rVV10", "before_relaxation": {"source": "a calculated one from the Alexandria database", "space_group": "R3", "cell": {"a": 7.995, "c": 23.096}, "sites": [["Na", "3a", 0, 0, 0], ["Na", "3a", 0, 0, 0.4763], ["Hg", "3a", 0, 0, 0.2342], ["Sn", "3a", 0, 0, 0.796], ["I", "9b", 0.0003, 0.651, 0.0649], ["I", "9b", 0.0137, 0.3338, 0.5688]]}}, "notes_on_the_results": {"notes": ["Through its 6 I, Na1 shares a face with 1 Sn, and corners with 6 Na (Na–I–Na 129 to 137°), 3 Hg and 3 Sn. Through its 6 I, Na2 shares edges with 3 Sn, and corners with 6 Na (Na–I–Na 129 to 137°) and 3 Hg. Through its 3 I, Hg shares corners with 6 Na and 3 Sn. Through its 6 I, Sn shares a face with 1 Na, edges with 3 Na, and corners with 3 Na and 3 Hg.", "The formation energy is relative to bcc Na, solid Hg, grey Sn and solid I₂.", "No moments survive from a start with parallel spins.", "The band gap is indirect, from the zone-boundary point k = (0, 0.5, 1) to a point near k = (0.67, −0.33, 0.17). At their nearest, the two edges' k-points lie 0.27 Å⁻¹ apart. The least direct gap lies at a point near k = (0.19, 0.41, 1). Here k is in the reciprocal axes of the conventional cell."], "on_the_method": {"known_error": "On compounds with a large volume per atom in our tests, it missed measured formation enthalpies by 0.06 eV per atom and volumes by 1.7% on average. Its competing phases and elements may have used any of our builds. Put on one zero, their energies agreed within 0.13 meV per atom in nine of ten, but about one magnetic run in fifty ended in another state."}}, "run_times": {"relaxation_and_ground_state": ["The learned potential PET-MAD, first guess at the structure, which DFT may not use (10 atoms): 14 s on 4 vCPUs (AMD EPYC).", "Our DFT code, r²SCAN+rVV10 single point, 2 runs (10 atoms): 5 s (16 k-points) and 8 s (25 k-points, spin-polarised) on 4 vCPUs (AMD EPYC).", "Our DFT code, r²SCAN+rVV10 relaxation (10 atoms, 25 k-points, 8 steps): 13 s on 4 vCPUs (AMD EPYC).", "Our DFT code, r²SCAN+rVV10 relaxation (10 atoms, 100 k-points, 2 steps): 8 s on 16 vCPUs (Intel Xeon).", "Our DFT code, r²SCAN+rVV10 single point with band energies, 2 runs (10 atoms, 3×3×3 k-mesh): 7 s (bands at 73 k-points) and 9 s (bands at 53 k-points) on 16 vCPUs (AMD EPYC).", "Our DFT code, r²SCAN+rVV10 single point with band energies (10 atoms, 3×3×3 k-mesh, bands at 21 k-points): 9 s on 4 vCPUs (AMD EPYC).", "Our DFT code, r²SCAN+rVV10+SOC single point with band energies (10 atoms, 16 k-points, bands at 11 k-points): 8 s on 16 vCPUs (AMD EPYC).", "Together these used 12 vCPU-minutes."]}}